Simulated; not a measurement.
{"formula": "Ba2NiTeO6", "space_group": "Fm-3m", "property": "electric field gradients and quadrupole couplings", "method": {"name": "r²SCAN+U (U = 2.4 eV on Ni)", "program": "our DFT code", "known_error": "In our tests on 74 crystals, none a known magnet or with a U, 83 quadrupole couplings lay typically 10% from the measured ones, but small ones can be far off, and in four salts with nearly degenerate d orbitals Fe's Mössbauer splittings were mostly 1.6 to 3 times too large."}, "notes": ["The gradients are for atoms at rest. Vzz is the tensor's principal value of largest size. A coupling is the size of eQVzz/h, for the isotope's tabulated quadrupole moment Q (Stone, IAEA, INDC(NDS)-0833, 2021).", "Spin–orbit coupling is left out, which can move the gradients at and beside Te. In our tests it moved some heavy elements' by next to nothing, and Bi's in Bi₂Se₃ by over half.", "The gradient at Ni is less sure than the known error says. In our repeats of gradients over 0.3 × 10²¹ V/m² that passed our other checks, our DFT code's and VASP's sizes differed by over a quarter at 17 of 48 sites of Ni and 12 of 44 of Ir, against 4% of all others.", "The gradients are those of the magnetic state, whose order, uneven filling of the orbitals or slight distortion can give a site a gradient or an asymmetry that the structure's symmetry forbids. Where it makes a site's atoms differ, the largest is given. An NQR line leaves out the hyperfine field of that order, which would split it.", "The remaining notes are on the crystal's structure and ground state.", "In our tests on oxides of divalent Mn or Ni, the gap in r²SCAN with a U was mostly too narrow, by up to 1.8 eV.", "r²SCAN+U can choose the wrong magnetic order, or give one to a crystal that really has none."], "values": {"sites": {"Ba": {"Vzz_1e21_V_per_m2": -0.022, "asymmetry": 0.0, "isotope": "137Ba", "quadrupole_coupling_size_MHz": 0.128, "highest_NQR_line_MHz": 0.064}, "Ni": {"Vzz_1e21_V_per_m2": -0.12, "asymmetry": 0.0, "isotope": "61Ni", "quadrupole_coupling_size_MHz": 0.472, "highest_NQR_line_MHz": 0.236}, "Te": {"Vzz_1e21_V_per_m2": 0.136, "asymmetry": 0.0}, "O": {"Vzz_1e21_V_per_m2": 13.5, "asymmetry": 0.0, "Vzz_axis": "along ⟨100⟩ (along its bonds to Ni and Te)", "isotope": "17O", "quadrupole_coupling_size_MHz": 8.33, "highest_NQR_line_MHz": 2.5}}}, "structure": {"cell": {"a": 8.119}, "sites": [["Ba", "8c", 0.25, 0.25, 0.25], ["Ni", "4a", 0, 0, 0], ["Te", "4b", 0.5, 0.5, 0.5], ["O", "24e", 0.2611, 0, 0]], "relaxed_in": "r²SCAN+U (U = 2.4 eV on Ni)", "starting_structure": "a calculated one from the Alexandria database"}, "ground_state": {"method": "r²SCAN+U", "program": "our DFT code", "energy_above_hull_meV_per_atom": 6, "magnetic_order": "antiferromagnetic"}, "notes_on_the_results": {"notes": ["Among the atoms of O, Vzz lies along 3 different directions.", "By Löwdin's projections, O's p orbital along the axis of Vzz holds 1.49 electrons, and the two across it 1.79 each on average. These counts move charge from anions to cations, so they compare only between sites with like neighbours, and to about 0.03 electron. In our tests such counts followed large changes of a gradient, but not always those of about 10%.", "The remaining notes are on the crystal's structure and ground state.", "The crystal lies 6 meV per atom above another structure of this formula, a measured one (COD 1537536) in space group R-3m."]}, "run_times": {"this_property": ["Our DFT code, r²SCAN+U single point with electric field gradients (20 atoms, 150 k-points, spin-polarised): 19 s on 16 vCPUs (AMD EPYC).", "Our DFT code, r²SCAN+U single point (20 atoms, 150 k-points, spin-polarised): 22 s on 16 vCPUs (AMD EPYC).", "Together these used 11 vCPU-minutes."]}}